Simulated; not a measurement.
{"material": "Sb(0001) on Pd-ended PdCoO₂(0001) (delafossite structure)", "family": "metal films on ceramics with which they would react", "design": {"metal": "Sb(0001)", "substrate": "PdCoO2(0001):Pd"}, "interface": "Sb(0001) on Pd-ended PdCoO₂(0001) (delafossite structure)", "metal_structure": "α-arsenic", "model": "A clean film on a clean face, at 0 K. It is strained to a common cell with at least six of its atoms to a layer, and never to a smaller one or a multiple of that, even where the two lattices match, so it usually meets the face at many different sites. The work of adhesion is the work to part them, or twice the metal's surface energy if that is less. The contact angle follows from it by the Young–Dupré equation.", "method": "r²SCAN+rVV10 with PAW at 450 eV, in the DFT code. The learned potential PET-MAD searched for the face's reconstruction and the film's placing, and DFT relaxed the lowest that it found, with the ceramic's lower half held and the film's outer layers rigid. There is no dipole correction. Each material's crystal and surface energy, and an insulator's band edges, were calculated once beforehand, and aren't among this design's timed runs.", "check_against_measurements": {"summary": "This method failed its check. On 45 pairs that would react, changes in the work of adhesion were 1.3 J/m² from those of liquid drops, mostly read at second hand, where 0.45 was allowed and predicting none gives 0.94. Under half of the large changes had the right sign. The drops' works were divided by 0.78, for temperature. A real drop lies on the products of its reaction, while this film lies on the unreacted crystal. The angle was not scored, and the height and any barrier are unchecked.", "properties": {}}, "warnings": ["This face's ending names its highest atoms, or an ionic crystal's highest cation, which needn't make up its whole outer plane."], "caution": "Some of these results are doubtful; see the notes after them.", "work_of_adhesion_J_per_m2": 0.6, "work_to_part_J_per_m2": 2.71, "work_to_part_before_sides_relax_J_per_m2": 2.97, "work_to_part_by_PET_MAD_J_per_m2": 2.06, "given_back_as_sides_relax_J_per_m2": {"film": 0.16, "ceramic": 0.09}, "contact_angle_degrees": 0, "metal_surface_energy_J_per_m2": 0.3, "ceramic_surface_energy_mean_of_both_faces_J_per_m2": 2.5, "first_layer_above_highest_ceramic_atom_angstrom": 2.0, "first_layer_to_nearest_ceramic_atom": {"Sb–Pd": {"least_angstrom": 2.45, "mean_angstrom": 2.5, "film_atoms": 7, "film_atoms_near_the_least": 7, "near_means_within_angstrom": 0.35}, "Sb–O": {"least_angstrom": 4.42, "mean_angstrom": 4.44, "film_atoms": 7, "film_atoms_near_the_least": 7, "near_means_within_angstrom": 0.35}, "Sb–Co": {"least_angstrom": 5.19, "mean_angstrom": 5.32, "film_atoms": 7, "film_atoms_near_the_least": 6, "near_means_within_angstrom": 0.35}}, "in_the_top_angstrom_of_a_cell_of_the_bare_face": "1 Pd", "area_angstrom2": 109.7, "film_principal_strains": [-0.0171, -0.0171], "angle_as_laid_between_film_shortest_in_plane_bond_and_face_shortest_repeat_degrees": 19.1, "k_mesh": [3, 3, 1], "crystals": ["PdCoO₂ is indexed in R-3m, with a = 2.814 Å, c = 17.721 Å, as DFT relaxed it. It started from the Materials Project's entry mp-18919, which PET-MAD relaxed first.", "Sb is indexed in R-3m, with a = 4.328 Å, c = 11.344 Å, as DFT relaxed it. It started from the Crystallography Open Database's entry 9009655, which PET-MAD relaxed first."], "structure_relaxed_by_PET_MAD": {"cell_angstrom": [[11.255, 0.0, 0.0], [5.627, 9.747, 0.0], [0.0, 0.0, 32.251]], "elements": ["Pd", "Pd", "Pd", "Pd", "Pd", "Pd", "Pd", "Pd", "Pd", "Pd", "Pd", "Pd", "Pd", "Pd", "Pd", "Pd", "O", "O", "O", "O", "O", "O", "O", "O", "O", "O", "O", "O", "O", "O", "O", "O", "Co", "Co", "Co", "Co", "Co", "Co", "Co", "Co", "Co", "Co", "Co", "Co", "Co", "Co", "Co", "Co", "O", "O", "O", "O", "O", "O", "O", "O", "O", "O", "O", "O", "O", "O", "O", "O", "Pd", "Pd", "Pd", "Pd", "Pd", "Pd", "Pd", "Pd", "Pd", "Pd", "Pd", "Pd", "Pd", "Pd", "Pd", "Pd", "O", "O", "O", "O", "O", "O", "O", "O", "O", "O", "O", "O", "O", "O", "O", "O", "Co", "Co", "Co", "Co", "Co", "Co", "Co", "Co", "Co", "Co", "Co", "Co", "Co", "Co", "Co", "Co", "O", "O", "O", "O", "O", "O", "O", "O", "O", "O", "O", "O", "O", "O", "O", "O", "Sb", "Sb", "Sb", "Sb", "Sb", "Sb", "Sb", "Sb", "Sb", "Sb", "Sb", "Sb", "Sb", "Sb", "Sb", "Sb", "Sb", "Sb", "Sb", "Sb", "Sb", "Sb", "Sb", "Sb", "Sb", "Sb", "Sb", "Sb", "Sb", "Sb", "Sb", "Sb", "Sb", "Sb", "Sb", "Sb", "Sb", "Sb", "Sb", "Sb", "Sb", "Sb"], "positions_angstrom": [[7.052, 8.925, 15.327], [2.877, 1.641, 15.424], [4.241, 4.131, 15.43], [5.625, 6.524, 15.328], [9.854, 8.935, 15.514], [5.638, 1.632, 15.338], [7.028, 4.059, 15.511], [8.42, 6.489, 15.328], [12.649, 8.947, 15.34], [8.438, 1.616, 15.339], [9.827, 4.004, 15.421], [11.187, 6.489, 15.43], [15.471, 8.949, 15.516], [11.298, 1.574, 15.432], [12.659, 4.062, 15.313], [14.021, 6.553, 15.423], [7.052, 8.921, 13.243], [2.799, 1.632, 13.267], [4.208, 4.061, 13.276], [5.628, 6.527, 13.244], [9.847, 8.942, 13.277], [5.643, 1.635, 13.249], [7.035, 4.06, 13.277], [8.414, 6.492, 13.243], [12.642, 8.95, 13.25], [8.436, 1.608, 13.25], [9.855, 4.073, 13.266], [11.26, 6.494, 13.276], [15.468, 8.937, 13.277], [11.254, 1.638, 13.277], [12.658, 4.064, 13.26], [14.068, 6.488, 13.266], [5.622, 9.751, 12.326], [1.401, 2.437, 12.312], [2.813, 4.876, 12.313], [4.212, 7.319, 12.316], [8.444, 9.751, 12.316], [4.213, 2.444, 12.321], [5.624, 4.875, 12.325], [7.03, 7.313, 12.288], [11.246, 9.752, 12.308], [7.034, 2.443, 12.308], [8.435, 4.87, 12.315], [9.845, 7.315, 12.326], [14.065, 9.745, 12.308], [9.849, 2.441, 12.321], [11.249, 4.88, 12.312], [12.656, 7.309, 12.321], [5.617, 8.136, 11.35], [1.402, 0.813, 11.357], [2.811, 3.25, 11.354], [4.221, 5.688, 11.357], [8.451, 8.127, 11.349], [4.216, 0.824, 11.354], [5.622, 3.256, 11.358], [7.026, 5.677, 11.349], [11.249, 8.121, 11.358], [7.032, 0.815, 11.346], [8.446, 3.249, 11.353], [9.844, 5.692, 11.356], [14.06, 8.12, 11.354], [9.85, 0.815, 11.358], [11.25, 3.253, 11.353], [12.661, 5.69, 11.354], [5.627, 8.123, 9.357], [1.407, 0.812, 9.357], [2.814, 3.249, 9.357], [4.22, 5.686, 9.357], [8.441, 8.123, 9.357], [4.22, 0.812, 9.357], [5.627, 3.249, 9.357], [7.034, 5.686, 9.357], [11.255, 8.123, 9.357], [7.034, 0.812, 9.357], [8.441, 3.249, 9.357], [9.848, 5.686, 9.357], [14.068, 8.123, 9.357], [9.848, 0.812, 9.357], [11.255, 3.249, 9.357], [12.662, 5.686, 9.357], [5.633, 8.117, 7.378], [1.413, 0.807, 7.378], [2.82, 3.243, 7.378], [4.226, 5.68, 7.378], [8.447, 8.117, 7.378], [4.226, 0.807, 7.378], [5.633, 3.243, 7.378], [7.04, 5.68, 7.378], [11.261, 8.117, 7.378], [7.04, 0.807, 7.378], [8.447, 3.243, 7.378], [9.854, 5.68, 7.378], [14.074, 8.117, 7.378], [9.854, 0.807, 7.378], [11.261, 3.243, 7.378], [12.668, 5.68, 7.378], [7.041, 8.928, 6.389], [2.821, 1.618, 6.389], [4.228, 4.055, 6.389], [5.634, 6.492, 6.389], [9.855, 8.928, 6.389], [5.634, 1.618, 6.389], [7.041, 4.055, 6.389], [8.448, 6.492, 6.389], [12.669, 8.928, 6.389], [8.448, 1.618, 6.389], [9.855, 4.055, 6.389], [11.262, 6.492, 6.389], [15.482, 8.928, 6.389], [11.262, 1.618, 6.389], [12.669, 4.055, 6.389], [14.076, 6.492, 6.389], [5.634, 9.74, 5.5], [1.414, 2.43, 5.5], [2.821, 4.867, 5.5], [4.228, 7.304, 5.5], [8.448, 9.74, 5.5], [4.228, 2.43, 5.5], [5.634, 4.867, 5.5], [7.041, 7.304, 5.5], [11.262, 9.74, 5.5], [7.041, 2.43, 5.5], [8.448, 4.867, 5.5], [9.855, 7.304, 5.5], [14.076, 9.74, 5.5], [9.855, 2.43, 5.5], [11.262, 4.867, 5.5], [12.669, 7.304, 5.5], [21.306, 10.928, 17.503], [14.281, 12.656, 17.501], [18.288, 13.818, 17.773], [26.433, 16.784, 17.496], [22.421, 15.023, 17.496], [19.288, 17.876, 17.502], [17.286, 9.639, 17.499], [20.735, 13.293, 19.186], [24.789, 14.866, 19.211], [17.525, 16.199, 19.19], [19.77, 9.171, 19.211], [21.586, 17.413, 19.2], [12.665, 10.57, 18.993], [16.616, 11.966, 19.188], [11.043, 8.72, 21.459], [15.063, 10.113, 21.459], [19.082, 11.505, 21.459], [15.867, 14.29, 21.459], [23.102, 12.898, 21.459], [19.886, 15.682, 21.459], [23.906, 17.075, 21.459], [21.494, 11.041, 22.97], [14.259, 12.434, 22.97], [18.278, 13.826, 22.97], [26.318, 16.611, 22.97], [22.298, 15.218, 22.97], [19.082, 18.003, 22.97], [17.475, 9.649, 22.97], [20.69, 13.362, 25.241], [24.71, 14.754, 25.241], [17.475, 16.147, 25.241], [19.886, 9.185, 25.241], [21.494, 17.539, 25.241], [12.651, 10.577, 25.241], [16.671, 11.969, 25.241], [11.043, 8.72, 26.751], [15.063, 10.113, 26.751], [19.082, 11.505, 26.751], [15.867, 14.29, 26.751], [23.102, 12.898, 26.751], [19.886, 15.682, 26.751], [23.906, 17.075, 26.751]]}, "structure_relaxed_by_DFT": {"cell_angstrom": [[11.255, 0.0, 0.0], [5.627, 9.747, 0.0], [0.0, 0.0, 32.251]], "elements": ["Pd", "Pd", "Pd", "Pd", "Pd", "Pd", "Pd", "Pd", "Pd", "Pd", "Pd", "Pd", "Pd", "Pd", "Pd", "Pd", "O", "O", "O", "O", "O", "O", "O", "O", "O", "O", "O", "O", "O", "O", "O", "O", "Co", "Co", "Co", "Co", "Co", "Co", "Co", "Co", "Co", "Co", "Co", "Co", "Co", "Co", "Co", "Co", "O", "O", "O", "O", "O", "O", "O", "O", "O", "O", "O", "O", "O", "O", "O", "O", "Pd", "Pd", "Pd", "Pd", "Pd", "Pd", "Pd", "Pd", "Pd", "Pd", "Pd", "Pd", "Pd", "Pd", "Pd", "Pd", "O", "O", "O", "O", "O", "O", "O", "O", "O", "O", "O", "O", "O", "O", "O", "O", "Co", "Co", "Co", "Co", "Co", "Co", "Co", "Co", "Co", "Co", "Co", "Co", "Co", "Co", "Co", "Co", "O", "O", "O", "O", "O", "O", "O", "O", "O", "O", "O", "O", "O", "O", "O", "O", "Sb", "Sb", "Sb", "Sb", "Sb", "Sb", "Sb", "Sb", "Sb", "Sb", "Sb", "Sb", "Sb", "Sb", "Sb", "Sb", "Sb", "Sb", "Sb", "Sb", "Sb", "Sb", "Sb", "Sb", "Sb", "Sb", "Sb", "Sb", "Sb", "Sb", "Sb", "Sb", "Sb", "Sb", "Sb", "Sb", "Sb", "Sb", "Sb", "Sb", "Sb", "Sb"], "positions_angstrom": [[7.048, 8.937, 15.325], [2.88, 1.638, 15.427], [4.223, 4.124, 15.464], [5.624, 6.52, 15.322], [9.865, 8.932, 15.517], [5.637, 1.639, 15.351], [7.014, 4.059, 15.518], [8.428, 6.496, 15.323], [12.65, 8.947, 15.348], [8.441, 1.619, 15.352], [9.818, 4.007, 15.428], [11.203, 6.482, 15.465], [15.476, 8.963, 15.517], [11.299, 1.601, 15.463], [12.66, 4.069, 15.301], [14.028, 6.561, 15.429], [7.049, 8.929, 13.246], [2.801, 1.634, 13.275], [4.215, 4.068, 13.291], [5.629, 6.524, 13.245], [9.848, 8.944, 13.284], [5.641, 1.638, 13.254], [7.036, 4.065, 13.284], [8.422, 6.496, 13.246], [12.647, 8.95, 13.254], [8.439, 1.614, 13.255], [9.856, 4.076, 13.276], [11.256, 6.5, 13.29], [15.471, 8.94, 13.284], [11.257, 1.635, 13.29], [12.661, 4.067, 13.261], [14.071, 6.493, 13.276], [5.624, 9.753, 12.323], [1.403, 2.438, 12.313], [2.818, 4.88, 12.314], [4.214, 7.323, 12.31], [8.449, 9.754, 12.31], [4.214, 2.447, 12.322], [5.628, 4.877, 12.323], [7.033, 7.316, 12.287], [11.25, 9.756, 12.307], [7.037, 2.445, 12.307], [8.437, 4.871, 12.31], [9.848, 7.319, 12.323], [14.067, 9.749, 12.307], [9.854, 2.445, 12.322], [11.251, 4.884, 12.314], [12.66, 7.309, 12.322], [5.62, 8.139, 11.344], [1.404, 0.818, 11.351], [2.811, 3.251, 11.35], [4.22, 5.69, 11.351], [8.452, 8.129, 11.344], [4.218, 0.827, 11.348], [5.624, 3.259, 11.355], [7.027, 5.68, 11.344], [11.251, 8.124, 11.355], [7.033, 0.818, 11.342], [8.448, 3.251, 11.348], [9.848, 5.693, 11.351], [14.06, 8.123, 11.348], [9.852, 0.818, 11.355], [11.251, 3.258, 11.35], [12.664, 5.692, 11.35], [5.627, 8.123, 9.357], [1.407, 0.812, 9.357], [2.814, 3.249, 9.357], [4.22, 5.686, 9.357], [8.441, 8.123, 9.357], [4.22, 0.812, 9.357], [5.627, 3.249, 9.357], [7.034, 5.686, 9.357], [11.255, 8.123, 9.357], [7.034, 0.812, 9.357], [8.441, 3.249, 9.357], [9.848, 5.686, 9.357], [14.068, 8.123, 9.357], [9.848, 0.812, 9.357], [11.255, 3.249, 9.357], [12.662, 5.686, 9.357], [5.633, 8.117, 7.378], [1.413, 0.807, 7.378], [2.82, 3.243, 7.378], [4.226, 5.68, 7.378], [8.447, 8.117, 7.378], [4.226, 0.807, 7.378], [5.633, 3.243, 7.378], [7.04, 5.68, 7.378], [11.261, 8.117, 7.378], [7.04, 0.807, 7.378], [8.447, 3.243, 7.378], [9.854, 5.68, 7.378], [14.074, 8.117, 7.378], [9.854, 0.807, 7.378], [11.261, 3.243, 7.378], [12.668, 5.68, 7.378], [7.041, 8.928, 6.389], [2.821, 1.618, 6.389], [4.228, 4.055, 6.389], [5.634, 6.492, 6.389], [9.855, 8.928, 6.389], [5.634, 1.618, 6.389], [7.041, 4.055, 6.389], [8.448, 6.492, 6.389], [12.669, 8.928, 6.389], [8.448, 1.618, 6.389], [9.855, 4.055, 6.389], [11.262, 6.492, 6.389], [15.482, 8.928, 6.389], [11.262, 1.618, 6.389], [12.669, 4.055, 6.389], [14.076, 6.492, 6.389], [5.634, 9.74, 5.5], [1.414, 2.43, 5.5], [2.821, 4.867, 5.5], [4.228, 7.304, 5.5], [8.448, 9.74, 5.5], [4.228, 2.43, 5.5], [5.634, 4.867, 5.5], [7.041, 7.304, 5.5], [11.262, 9.74, 5.5], [7.041, 2.43, 5.5], [8.448, 4.867, 5.5], [9.855, 7.304, 5.5], [14.076, 9.74, 5.5], [9.855, 2.43, 5.5], [11.262, 4.867, 5.5], [12.669, 7.304, 5.5], [21.261, 10.841, 17.47], [14.219, 12.73, 17.471], [18.282, 13.82, 17.753], [26.375, 16.849, 17.496], [22.49, 15.045, 17.495], [19.37, 17.885, 17.471], [17.238, 9.565, 17.493], [20.753, 13.282, 19.092], [24.792, 14.893, 19.284], [17.512, 16.226, 19.097], [19.725, 9.174, 19.28], [21.586, 17.394, 19.281], [12.658, 10.57, 18.963], [16.585, 11.948, 19.096], [11.048, 8.717, 21.398], [15.067, 10.109, 21.398], [19.087, 11.502, 21.398], [15.871, 14.287, 21.398], [23.107, 12.894, 21.398], [19.891, 15.679, 21.398], [23.91, 17.072, 21.398], [21.499, 11.038, 22.908], [14.264, 12.43, 22.908], [18.283, 13.822, 22.908], [26.322, 16.607, 22.908], [22.303, 15.215, 22.908], [19.087, 18.0, 22.908], [17.479, 9.645, 22.908], [20.695, 13.358, 25.179], [24.714, 14.751, 25.179], [17.479, 16.143, 25.179], [19.891, 9.181, 25.179], [21.499, 17.536, 25.179], [12.656, 10.574, 25.179], [16.675, 11.966, 25.179], [11.048, 8.717, 26.689], [15.067, 10.109, 26.689], [19.087, 11.502, 26.689], [15.871, 14.287, 26.689], [23.107, 12.894, 26.689], [19.891, 15.679, 26.689], [23.91, 17.072, 26.689]]}, "work_of_adhesion_is_capped": "The calculated work to part is larger than the metal's own work of cohesion, so the work of adhesion is the latter. The work to part is the interface's, and a margin of under about 0.1 J/m² doesn't settle which would break first.", "notes_on_the_results": {"known_limit": "There is no Hubbard U, and no spin unless the metal is a magnet, so the oxide's metal ions at the cut face may be poorly described. ", "warnings": ["By PET-MAD's energies of known phases, these two would react, by 0.18 eV an atom. This is their contact before any new phase has grown."]}, "run_times": ["search of a film's placings with PET-MAD (170 atoms): 81 s on 16 vCPUs (AMD EPYC).", "r²SCAN+rVV10 relaxation of a slab, 5 runs (42 to 170 atoms): 65 to 1,031 s each on 16 vCPUs (Intel Xeon)."]}